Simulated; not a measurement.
{"formula": "Ba2InSbO", "space_group": "P2_1/m", "property": "lattice thermal conductivity", "of": {"temperature_K": 600}, "method": {"name": "the phonons' Boltzmann equation with three-phonon, four-phonon and isotope scattering, and wave-like tunnelling between branches, on forces from r²SCAN+rVV10", "program": "The DFT code, phono3py 4.13 and FourPhonon 1.3, with our own scripts for the force constants", "known_error": "In our tests near 300 K, some in PBEsol, crystals that were too anharmonic for this method or had imaginary modes came out at 0.3 to 4 times the measured value."}, "notes": ["The crystal is taken as perfectly ordered, and any mixing of its elements on one kind of site, as in a solid solution, would usually lower the conductivity, and greatly if their masses differ widely.", "An element's sites are numbered in the order in which the structure lists them.", "Wavevectors q are in the reciprocal axes of the conventional cell.", "The values leave out spin–orbit coupling.", "The remaining notes are on the crystal's structure and ground state.", "The gap of an oxide of Zn, Cd, In or tetravalent Sn in r²SCAN+rVV10 is often half the real one."], "caution": "Some of these results are doubtful; see the notes after them.", "values": {"conductivity_W_per_m_K": null}, "structure": {"cell": {"a": 7.034, "b": 4.582, "c": 10.242, "beta": 104.78}, "sites": [["Ba", "2e", 0.1768, 0.25, 0.395], ["Ba", "2e", 0.7092, 0.25, 0.9151], ["In", "2e", 0.6479, 0.25, 0.3285], ["Sb", "2e", 0.1793, 0.25, 0.7939], ["O", "2e", 0.3454, 0.25, 0.212]], "relaxed_in": "r²SCAN+rVV10", "starting_structure": "a calculated one from the Alexandria database"}, "ground_state": {"method": "r²SCAN+rVV10", "program": "dft", "energy_above_hull_meV_per_atom": 45, "magnetic_order": "none"}, "notes_on_the_results": {"notes": ["The conductivity isn't settled, since in displacements as large as thermal motion's at 600 K the cubic forces are 31.1% of the harmonic ones, and we trust force constants of the lattice at rest only up to 30%. Its phonons' widths are on average 3.7% of their frequencies. The fitted force constants give no imaginary phonon.", "The solution itself came to 1.08 W/(m K), as a mean over directions. That and the figures below may be far off, and count as no values. In our tests, crystals that were too anharmonic mostly came out at 0.4 to 0.9 times their measured conductivities, but CuI at 4 times. The force constants were fitted to the forces in 142 randomly displaced supercells, with Born charges found by perturbation theory with r²SCAN.", "By direction, the solution came to 0.94 W/(m K) along a, 1.52 along b and 0.77 along c, and its principal values are 0.77, 0.97 and 1.52. The lowest lies 8° from c.", "The heat capacity is 1.28 MJ/(m³ K). In displacements as large as classical thermal motion's, the cubic forces are 31% of the harmonic ones. The strongest bonds set that figure, which says little of a loosely held atom. Over all the modes, most of which carry little heat, the phonons' widths are on average 3.7% of their frequencies. Four-phonon collisions make 12% of the scattering of those that carry the heat.", "Half of the heat is carried by phonons below 35 cm⁻¹, and nine tenths below 92, in a spectrum that reaches 428 and whose widest gap runs from 147 to 229. Half is carried by free paths of over 12 nm, in modes that hold 1.5% of the heat capacity. Half is carried by phonons that are faster than 1.7 km/s, and half by those that live longer than 6.8 ps. These medians follow whichever modes still carry the heat, so more scattering can raise them.", "By frequency, in steps of 25 cm⁻¹ from zero, the shares of the heat are 33, 37, 13, 8, 2, 1, 0, 0, 0 and 1%, with 5% above 250. By branch, counted from the lowest at each wavevector, the first 6 carry 26, 21, 20, 6, 3 and 2%, and the other 24 together 22%.", "These are the 8 modes with the largest shares of the heat on this mesh of 945 wavevectors, each with its number of equivalent wavevectors, its frequency, speed and lifetime, and their joint share: branch 3 at q = (0, 1/15, 0), ×2, 18 cm⁻¹, 3.6 km/s, 37 ps, 2.5%; branch 1 at q = (0, 1/15, 0), ×2, 9 cm⁻¹, 1.9 km/s, 110 ps, 2.2%; branch 3 at q = (1/9, 1/15, 0), ×4, 25 cm⁻¹, 3.4 km/s, 15 ps, 1.6%; branch 3 at q = (1/9, 1/15, −1/7), ×4, 26 cm⁻¹, 3.4 km/s, 16 ps, 1.6%; branch 3 at q = (1/9, 0, 0), ×2, 18 cm⁻¹, 3.2 km/s, 24 ps, 1.4%; branch 3 at q = (0, 0, 1/7), ×2, 15 cm⁻¹, 3.0 km/s, 31 ps, 1.4%; branch 2 at q = (0, 1/15, 1/7), ×4, 11 cm⁻¹, 1.8 km/s, 50 ps, 1.4%; branch 2 at q = (1/9, 0, 0), ×2, 11 cm⁻¹, 2.1 km/s, 54 ps, 1.3%. The modes nearest Γ also stand for the longer waves that the mesh misses, so their shares, and those of the lowest frequencies, depend on the mesh.", "It would be 16% higher without four-phonon scattering, the same with one isotope of each element, and 2% lower by relaxation times, which treat every collision as resisting the flow. Tunnelling between modes gives 10% of it, or 0.11 W/(m K), which is left out of the shares of the heat above. Our own correction for the longest sound waves, which phono3py's mesh samples poorly, gives 10% of the conductivity. In grains of 100 nm, whose walls scatter every phonon, it is 0.89 W/(m K), or 82% as much. That includes 0.11 W/(m K) of tunnelling, which was calculated again with the walls' scattering added to the modes' widths. Of the heat in those grains, tunnelling aside, half is carried below 40 cm⁻¹ and nine tenths below 102, and the lowest three branches carry 60%. With tunnelling, the conductivity within such a grain is 0.77 W/(m K) along a, 1.24 along b and 0.63 along c. Tunnelling isn't calculated again for the mean values without four-phonon scattering and with one isotope of each element, but is held at 0.11 W/(m K).", "By the fitted force constants, the lowest optical mode at Γ is 36 cm⁻¹, moving the atoms mostly along a, with 41% of its kinetic energy on Ba (30% on Ba1 and 12% on Ba2), 28% on In and 27% on Sb; and the lowest mode of the waves that double the cell, at q = (0, 0, 1/2), is 20 cm⁻¹, moving the atoms mostly along a, with 43% of its kinetic energy on Ba (34% on Ba1), 28% on In and 25% on Sb. Under 40 cm⁻¹ the fit can be off by tens of cm⁻¹, and can hide a weak instability. A mode can be low because its atoms are heavy, so these shares needn't show which atom is held most loosely.", "A separate calculation of its harmonic spectrum, by frozen waves, found no imaginary mode at its own wavevectors."]}, "run_times": {"this_property": ["Drawing of randomly displaced supercells: 1 s on 4 vCPUs (AMD EPYC).", "r²SCAN+rVV10 single point, 146 runs: from 14 s (30 atoms, 3×3×3 k-mesh) to 2.0 min (50 atoms, 40 k-points) on 16 vCPUs (Intel Xeon), summing to 1.9 h.", "r²SCAN DFPT permittivity and Born charges with their ground state (10 atoms, 120 k-points, further k-points of its own for the field's response): 2.3 min on 16 vCPUs (Intel Xeon).", "phono3py and FourPhonon, phonon Boltzmann transport with three-phonon scattering and randomly sampled four-phonon processes, after a fit of force constants to given forces (10 atoms, 945 three-phonon q-points): 4.6 min on 16 vCPUs (AMD EPYC).", "Together these used 32 vCPU-hours."]}}